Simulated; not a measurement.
{"formula": "SrCdMn2Cl8", "space_group": "P2/m", "property": "band gap", "method": {"name": "HSE06, without phonons or spin–orbit coupling", "program": "dft"}, "notes": ["Whether the gap is direct is judged in the zone of the magnetic cell, which is twice as large as the crystal's primitive cell and folds its bands.", "Excitations within a partly filled d shell can absorb light far below this gap.", "The remaining notes are on the crystal's structure and ground state.", "r²SCAN+U+rVV10 can choose the wrong magnetic order, or give one to a crystal that really has none."], "values": {"band_gap_eV": 4.45, "gap_type": "indirect", "least_direct_gap_eV": 4.63, "sizes_of_the_largest_moments_within_atomic_spheres_μB": {"Mn": 4.51}}, "structure": {"cell": {"a": 6.017, "b": 7.859, "c": 6.315, "beta": 90.73}, "sites": [["Sr", "1a", 0, 0, 0], ["Cd", "1b", 0, 0.5, 0], ["Mn", "2l", 0.5, 0.2582, 0.5], ["Cl", "2m", 0.2785, 0, 0.6378], ["Cl", "2n", 0.2651, 0.5, 0.6554], ["Cl", "4o", 0.2572, 0.2693, 0.17]], "relaxed_in": "r²SCAN+U+rVV10 (U = 1.7 eV on Mn)", "starting_structure": "a calculated one from the Alexandria database"}, "ground_state": {"method": "r²SCAN+U+rVV10", "program": "dft", "energy_above_hull_meV_per_atom": 53, "band_gap_eV": 3.69, "magnetic_order": "antiferromagnetic"}, "notes_on_the_results": {"on_the_method": {"known_error": "We have no test on such salts of divalent manganese, and in our tests on ten ionic halides without moments, to which it gave 4 to 6 eV, HSE06 was 1.1 to 2.6 eV narrower than the measured band gap."}}, "run_times": {"this_property": ["HSE06 single point with band energies (24 atoms, 12 k-points, bands at 3 k-points, spin-polarised): 3.1 min on 16 vCPUs (Intel Xeon)."]}}